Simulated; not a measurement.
{"step": "TiBr2* + H* → TiBr* + HBr*", "face": "TiN(100)", "about": "Part of a network of reactions for the thermal atomic layer deposition of TiN on itself. The slab was cut from the crystal at rev-vdW-DF2's lattice (a = 4.230 Å), and is 6.4 Å thick, with its lowest 50% of atoms held and N and Ti outermost. In rev-vdW-DF2 it had the lowest surface energy of 6 endings with the film's own formula, of 6 low-index faces that aren't polar, each in its smallest cell. In rev-vdW-DF2's tests of this slab with Cl, CO and an adatom, a finer k-mesh than the energies' moved an energy of adsorption by up to 0.03 eV (1.4%), a wider cell (where the site was the same) by 0.010 eV (0.5%), and more held layers by 0.12 eV (6.2%), where the percentages are of those energies' mean size. Its low work function can bring the program's warning of density in the vacuum, but 7.5 Å more vacuum moved the energies of NH₃, NH₂ and Br by under 0.001 eV (0.1% of their binding). Vibrations are taken on a rigid slab, so by the reduced mass the stretch of a bond to one of its N, other than H's, can be a quarter or more too low.", "method": "Plane-wave PAW DFT in our DFT code. rev-vdW-DF2 made the structures and vibrations, from starts that learned potentials proposed, and r²SCAN+rVV10, optB88-vdW and RPBE are single points on those structures. optB88-vdW is close kin to rev-vdW-DF2, so their agreement shows little, and RPBE has no dispersion, so it binds large fragments too weakly. A star marks what is adsorbed. Each fragment is alone in its cell on a clean face, where a film that grows is crowded and rough. Energies are electronic, with no zero-point energy unless they say so. The slab is Ti48N48, with its lowest 48 atoms held, in a cell of 1.07 nm² by 25 Å, with a dipole correction. Its k-mesh is 2×2 shifted for structures and 3×3 for energies, which are extrapolated from a Gaussian smearing of 0.2 eV. Each energy had a search for lower electronic states. rev-vdW-DF2's also tested for a magnet, and the other methods have spin only where it found one. Wavenumbers are with the slab held still, so by the reduced mass the stretch of a bond to one of its atoms is too low, by up to about half where that atom is much the lighter. Reactants and products are each at their lowest found, and apart, from runs that aren't among those timed here. Atoms count as bonded within 1.22 times the sum of their covalent radii plus 0.1 Å, and hollows of different stacking aren't told apart.", "search": "The learned potential PET-MAD began 36 scans and 80 guesses with the bonds half made, and refined the lowest. Another learned potential climbed from 32 copies of the lowest tops. DFT tried 2 of the lowest paths, and a lower one may exist. Moves between sites and conformers are taken to be faster than the step. One calculator jumped between all these structures, which is the likely cause of any warning on its trajectory's energy.", "known_errors": ["Against 15 barriers of small molecules on Ru, Rh, Ir and NiAl, derived from measurements (three are those of functionals that match molecular beams, one of them RPBE), the mean absolute error was 0.41 eV (46% of the mean size) in rev-vdW-DF2, 0.50 (55%) in r²SCAN+rVV10, 0.35 (39%) in optB88-vdW and 0.16 (18%) in RPBE. On average rev-vdW-DF2 put the 7 from the gas 0.56 eV (77%) too low, the 5 splittings on the surface 0.29 eV (31%) too low and the 3 recombinations 0.28 eV (22%) too high. In rev-vdW-DF2, 29 differences between them of over 0.2 eV (0.87 on average) were 58% off, and 86% had the right sign. So rev-vdW-DF2 missed our pass mark (0.2 eV and 25%, with differences under 50% off and 85% right in sign). RPBE met it. Trends between faces are barely tested. No measured case had a halogen, a precursor or a large ligand, or was on Mo or a silicide.", "In all 26 whole reactions that were checked against tabulated enthalpies (of metal halides, carbonyls and RuO₄), all four methods put the way from the gaseous precursor to the film too far uphill, by a mean 1.6 to 1.9 eV a molecule (47% to 57% of the mean size). Their spread doesn't show this error, and how it's shared among the steps is unknown.", "A random 162 steps were searched again on PET-MAD alone, about three times as hard and from another seed. In rev-vdW-DF2 its top was over 0.1 eV lower (about 14% of a typical barrier) in 24, and that much higher in 11. Only 10 of the lower ones were converged saddles that lead to the products, and those were at most 0.5 eV lower.", "As a test of the program alone, VASP made r²SCAN+rVV10 single points on the same structures for 1099 steps of smaller fragments without spin. Its barriers differed from our DFT code's by a mean 0.004 eV (0.6% of their mean size), and by at most 0.03."], "outcome": "On the lowest proposed path DFT couldn't converge this step's saddle, so the barrier is only an estimate, which may be too high or too low. The top is no stationary point: DFT relaxed it with its reacting coordinates held where PET-MAD's path was highest, and with springs on any other bond within the adsorbate that was about to part. ", "in_rev-vdW-DF2": {"apart": {"TiBr2*": "Ti to 1 N and 4 Ti; Br to 1 Ti (×2)", "H*": "H to 1 Ti", "TiBr*": "Ti to 1 N and 4 Ti; Br to 1 Ti"}, "at_the_top": {"bonds_to_the_slab_Å": {"Ti1–N(s)": [2.05, 2.06], "Ti1–Ti(s)": [2.48, 2.49], "Br3–Ti(s)": [3.02]}, "own_bonds_Å": {"Ti1–Br2": 2.42, "Br3–H4": 1.43}, "bader_charge_e": 0.45, "bader_charges_e": {"Ti1": 1.16, "Br2": -0.68, "Br3": -0.17, "H4": 0.13}, "work_function_eV": {"clean": 3.17, "with_it": 4.34}, "d_band_centre_of_the_bonded_atoms_when_clean_eV": 0.79, "largest_move_of_a_slab_atom_Å": 0.23, "wavenumbers_cm-1": "244i 215i 9 17 42 50 74 140 175 230 381 2381", "structure_Å": "Ti1 0.00 0.00 1.64; Br2 0.08 -0.12 4.05; Br3 0.11 4.75 2.84; H4 0.38 3.43 2.37; Ti(s) 0.96 1.42 -0.15; Ti(s) -0.95 -1.44 -0.15; N(s) 1.17 -0.79 0.15; N(s) -1.18 0.77 0.15; Ti(s) 0.01 5.39 -0.11"}}, "notes": ["HBr* has no energy, as it relaxed to Br* + H*."], "doubts": ["Some of these results are doubtful; see the notes after them."], "notes_on_the_results": {"doubts": ["No minimum was found for HBr on this face, so the barrier leaves out the products. With HBr as a gas they lie 2.92 eV above the reactants in rev-vdW-DF2, and 0.39 eV above this top, so freeing it takes at least that much more."]}, "run_times": ["a search for a fragment's poses with the learned potential PET-MAD (99 atoms): 274 s on 16 vCPUs (AMD EPYC).", "a search for a step's saddles with the learned potential PET-MAD (100 atoms): 1,759 s on 16 vCPUs (AMD EPYC).", "rev-vdW-DF2 search for a saddle and its ends in our DFT code, with the learned potential PET-MAD choosing the steps, 2 runs (100 atoms): 1,026 to 2,627 s each on 16 vCPUs (AMD EPYC, Intel Xeon).", "rev-vdW-DF2 relaxation of a slab in our DFT code (96 atoms): 72 s on 16 vCPUs (Intel Xeon).", "rev-vdW-DF2 single point on a slab in our DFT code, with a search for lower electronic states, 3 runs (96 to 100 atoms): 53 to 494 s each on 16 vCPUs (AMD EPYC, Intel Xeon).", "r²SCAN+rVV10 single point on a slab in our DFT code, with a search for lower electronic states, 2 runs (96 to 100 atoms): 141 to 191 s each on 16 vCPUs (AMD EPYC).", "optB88-vdW single point on a slab in our DFT code, with a search for lower electronic states, 2 runs (96 to 100 atoms): 53 s each on 16 vCPUs (AMD EPYC).", "RPBE single point on a slab in our DFT code, with a search for lower electronic states, 2 runs (96 to 100 atoms): 94 to 125 s each on 16 vCPUs (AMD EPYC, Intel Xeon).", "searches for saddles and their ends with a learned potential, and not DFT (100 atoms): 26 s on one shared H100.", "rev-vdW-DF2 force constants of an adsorbate by finite differences in our DFT code (100 atoms): 354 s on 16 vCPUs (AMD EPYC)."]}